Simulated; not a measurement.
{"formula": "IrIn3", "space_group": "P4_2/mnm", "property": "electric field gradients and quadrupole couplings", "method": {"name": "r²SCAN", "program": "dft", "known_error": "These runs use's own PAW data, which differ from the ground state's."}, "notes": ["The gradients are for atoms at rest. Vzz is the tensor's principal value of largest size. A coupling is the size of eQVzz/h, for the isotope's tabulated quadrupole moment Q (Stone, IAEA, INDC(NDS)-0833, 2021). A site's number counts its element's sites in the structure's order.", "Spin–orbit coupling is left out, which can move the gradients at and beside Ir and In. In our tests it moved some heavy elements' by next to nothing, and Bi's in Bi₂Se₃ by over half."], "caution": "Some of these results are doubtful; see the notes after them.", "values": {"sites": {"Ir": {"Vzz_1e21_V_per_m2": -2.62, "asymmetry": 0.25, "Vzz_axis": "along c", "isotope": "191Ir", "quadrupole_coupling_size_MHz": 51.7, "highest_NQR_line_MHz": 26.1}, "In1": {"Vzz_1e21_V_per_m2": -34.0, "asymmetry": 0.06, "isotope": "115In", "quadrupole_coupling_size_MHz": 635, "highest_NQR_line_MHz": 106}, "In2": {"Vzz_1e21_V_per_m2": -23.5, "asymmetry": 0.58, "isotope": "115In", "quadrupole_coupling_size_MHz": 440, "highest_NQR_line_MHz": 71.2}}}, "structure": {"cell": {"a": 7.037, "c": 7.265}, "sites": [["Ir", "4f", 0.158, 0.158, 0], ["In", "4c", 0, 0.5, 0], ["In", "8j", 0.35, 0.35, 0.2574]], "relaxed_in": "r²SCAN", "starting_structure": "a calculated one from the Materials Project"}, "ground_state": {"method": "r²SCAN", "program": "dft", "energy_above_hull_meV_per_atom": 0, "magnetic_order": "none"}, "notes_on_the_results": {"notes": ["By Löwdin's projections in the DFT code, Ir's d orbitals hold 8.23 electrons, and dxy + dx²−y² − (dxz + dyz)/2 − dz² is −0.05, with z along the axis of Vzz. These counts move charge from anions to cations, so they compare only between sites with like neighbours, and to about 0.03 electron. A positive imbalance makes Vzz more positive, but uneven p orbitals, which aren't counted, often outweigh it.", "The gradient at Ir is less sure than the known error says.", "At In1 and In2, a coarser mesh of k-points may change the gradient by up to a quarter, or by 0.04 × 10²¹ V/m² where it is small."]}, "run_times": {"this_property": ["r²SCAN single point with electric field gradients (16 atoms, 588 k-points): 51 s on 4 vCPUs (Intel Xeon).", "r²SCAN single point with electric field gradients on a coarser k-mesh as a check (16 atoms, 250 k-points): 19 s on 4 vCPUs (Intel Xeon).", "r²SCAN single point (16 atoms, 250 k-points): 54 s on 4 vCPUs (Intel Xeon).", "Together these used 8.3 vCPU-minutes."]}}